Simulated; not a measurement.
{"formula": "La3Pd2CuIn3", "space_group": "P-62m", "property": "electron–phonon coupling and superconductivity", "method": {"name": "Harmonic phonons and their coupling to the electrons by linear response in r²SCAN, without spin–orbit coupling, and then the isotropic Eliashberg equations, with an assumed μ* of 0.13, the conventional value (arXiv:cond-mat/9604124), which we take at the phonons' root mean square energy", "program": "dft", "known_error": "In our tests on 39 superconductors it gave 0.3 to 5.5 times the measured transition temperature, and typically 1.3 times, on 20 its λ was typically 1.5 times the value inferred from experiment, and a few metals that hardly superconduct, or don't, got transitions of up to 12 K."}, "notes": ["The mesh of phonons stands for a supercell 12 Å wide. The electrons' smearing of 0.4 eV, with which the phonons were calculated, can hide a weak charge-density wave. For the sums over the Fermi surface, the phonons and their coupling were interpolated onto a much denser mesh.", "Spin fluctuations are left out, and if they are strong here they would lower the transition, or remove it.", "Our own script gets the gap at 0 K, which is Δ and not 2Δ, from the isotropic transition by Mitrović's fit, the coherence length from that gap, and the penetration depth from λ and the plasma energy, as means over directions for a crystal without defects."], "caution": "Some of these results are doubtful; see the notes after them.", "structure": {"cell": {"a": 7.696, "c": 4.19}, "sites": [["La", "3f", 0.416, 0, 0], ["Pd", "2d", "1/3", "2/3", 0.5], ["Cu", "1a", 0, 0, 0], ["In", "3g", 0.7623, 0, 0.5]], "relaxed_in": "r²SCAN", "starting_structure": "a calculated one from the Open Quantum Materials Database"}, "values": {"electron_phonon_coupling_lambda": 0.44, "lambda_by_the_element_that_moves": {"La": 0.16, "Pd": 0.09, "Cu": 0.04, "In": 0.15}, "three_lowest_branches_share_of_lambda_percent": 24, "most_strongly_coupled_share_of_the_zone_that_gives_half_of_lambda_percent": 44, "superconducting_temperature_K": 0.35, "superconducting_temperature_at_other_mu_star_K": {"0.10": 0.71, "0.16": 0.14}, "superconducting_temperature_anisotropic_K": 0.37, "superconducting_temperature_by_mcmillans_formula_K": 0.4, "superconducting_temperature_by_allen_and_dynes_formula_K": 0.41, "superconducting_gap_meV": 0.053, "london_penetration_depth_nm": 72, "coherence_length_nm": 1200, "sommerfeld_coefficient_with_phonon_enhancement_mJ_per_K2_per_mol_of_formula_units": 17, "states_of_both_spins_at_fermi_level_per_eV_per_atom": 0.57, "plasma_energy_eV": 3.3, "root_mean_square_fermi_speed_1e6_m_per_s": 0.42, "coupling_weighted_logarithmic_mean_phonon_energy_meV": 10, "coupling_weighted_root_mean_square_phonon_energy_meV": 12, "lambda_times_mean_square_phonon_energy_meV2": 58, "phonon_energy_below_which_half_of_lambda_lies_meV": 11, "highest_phonon_energy_meV": 22}, "ground_state": {"method": "r²SCAN", "program": "dft", "energy_above_hull_meV_per_atom": 0, "magnetic_order": "none"}, "notes_on_the_results": {"notes": ["The anisotropic transition temperature is from equations that let the gap vary over the Fermi surface, and follow the density of states away from the Fermi level. At a quarter of that temperature, the middle 90% of the states at the Fermi level have gaps of 0.042 to 0.071 meV, a spread of 52% of their mean. With a transition under 1 K, that spread is unsure, and isn't among the values.", "With an eighth of the points on the mesh for the Fermi surface, λ comes out 2% lower, and the transition within 0.1 K. The full mesh's density of states is within 3% of the converged one. The phonons' own mesh wasn't refined. At q = (0, 0, 0.5) and q = (0.5, 0, 0.5) in the reciprocal axes of the cell that is given, where a distortion would double the primitive cell, the phonons are merely interpolated, so an instability there could be missed."]}, "run_times": {"this_property": ["r²SCAN single point, 2 runs (9 atoms): 13 s (54 k-points) and 39 s (588 k-points) on 4 vCPUs (Intel Xeon).", "r²SCAN relaxation (9 atoms, 225 k-points, 6 steps): 53 s on 4 vCPUs (Intel Xeon).", "r²SCAN DFPT electron–phonon coupling with its ground state, Boltzmann resistivity and Eliashberg equations (9 atoms, 324 k-points, 12-point q-mesh, 6,144-point fine k- and q-mesh): 11 min on 60 vCPUs (Intel Xeon).", "Together these used 11 vCPU-hours."]}}